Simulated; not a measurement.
{"formula": "TlNiCrS3", "space_group": "P2_1/m", "property": "magnetic ground state among collinear orders", "method": {"name": "r²SCAN", "program": "dft", "known_error": "On metals of V to Ni other than oxides and halides in our tests, it told rightly whether a magnet has a net moment or is an antiferromagnet in 82 of 96, made strong magnets' net moments 14% too large on average, and gave moments to 13 of 22 that have no magnetic order. Its competing phases and elements may have used any of our builds. Put on one zero, their energies agreed within 0.13 meV per atom in nine of ten, but about one magnetic run in fifty ended in another state."}, "notes": ["The moments are spins alone, and a site's is that within a sphere whose radius is about 0.4 of its atom's shortest bond.", "A label such as S1 counts that element's sites, in the structure's order.", "The values with spin–orbit coupling rest on a further run, with no atom moved and the spins started along c. All the others leave it out.", "The polarisation is averaged over about 0.1 eV.", "Moments that are too large can reverse the polarisation's sign, as they do in iron.", "In our tests r²SCAN made most magnetic metals' net moments too large, a few by over half. A weak moment can be several times too large, and even a large one may not be real.", "Without a U, r²SCAN can turn an insulating sulfide or selenide with moments into a metal, as r²SCAN did GaV₄S₈ in our tests, though most such metals had no gap in HSE06 either."], "caution": "Some of these results are doubtful; see the notes after them.", "structure": {"cell": {"a": 7.695, "b": 3.581, "c": 9.715, "beta": 112.38}, "sites": [["Tl", "2e", 0.007, 0.25, 0.2819], ["Ni", "2e", 0.526, 0.25, 0.5995], ["Cr", "2e", 0.4645, 0.25, 0.1452], ["S", "2e", 0.3368, 0.25, 0.8828], ["S", "2e", 0.6551, 0.25, 0.4218], ["S", "2e", 0.7325, 0.25, 0.8334]], "relaxed_in": "r²SCAN", "starting_structure": "a calculated one from the Alexandria database"}, "values": {"magnetic_order": "ferrimagnetic", "kind_of_order_is_decided_in_this_method": false, "net_moment_μB_per_formula_unit": 1.18, "magnetisation_T": 0.11, "site_moments_μB": {"Ni": -1.08, "Cr": 2.68, "S1": -0.13, "S2": -0.21, "S3": -0.14}, "spin_polarisation_at_fermi_level_percent": 43, "with_spin_orbit": {"sizes_of_spin_moments_μB": {"Ni": 1.09, "Cr": 2.68, "S": 0.16}, "net_spin_moment_μB_per_formula_unit": 1.17}, "without_it_on_the_same_k_points": {"sizes_of_spin_moments_μB": {"Ni": 1.1, "Cr": 2.68, "S": 0.16}, "net_spin_moment_μB_per_formula_unit": 1.16}, "list_of_orders": [{"order": "the ground state's order (spins opposed in none of the Ni–Ni pairs at 2.55 Å, all of the Cr–Ni pairs at 3.04 Å, none of the Cr–Cr pairs at 3.55 Å and none at 6.85 Å)", "energy_meV_per_magnetic_atom": 0}, {"order": "spins opposed in none of the Ni–Ni pairs at 2.55 Å, all of the Cr–Ni pairs at 3.04 Å, none of the Cr–Cr pairs at 3.55 Å and all at 6.85 Å", "energy_meV_per_magnetic_atom": 0.1}, {"order": "spins opposed in none of the Ni–Ni pairs at 2.55 Å, all of the Cr–Ni pairs at 3.04 Å, all of the Cr–Cr pairs at 3.55 Å and none at 6.85 Å", "energy_meV_per_magnetic_atom": 14.9}, {"order": "spins opposed in all of the Ni–Ni pairs at 2.55 Å, all of the Cr–Ni pairs at 3.04 Å, none of the Cr–Cr pairs at 3.55 Å and all at 6.85 Å (0.8 μB on Ni)", "energy_meV_per_magnetic_atom": 45}]}, "ground_state": {"method": "r²SCAN", "program": "dft", "energy_above_hull_meV_per_atom": 59}, "notes_on_the_results": {"notes": ["By their coarse meshes of k-points, the list's energies can be several meV off.", "The magnetic order is undecided, since the lowest states are too close to rank with confidence. One of them has opposed spins and no net moment, and the values are for another. Spins are parallel out to 2.55 Å, and opposed in all of the Cr–Ni pairs at 3.04 Å and in none of the Cr–Cr pairs at 3.56 Å.", "No state is clearly lower than this one, of those found from 27 collinear starts. The list's distances and energies, per Ni or Cr atom, are from rougher runs with fewer k-points, on the structure relaxed from parallel spins. Some spins of a parallel start turned over by themselves, so there is no relaxed parallel state to compare with. One of the rougher runs did end with its spins parallel on Cr with Ni opposed (0.8 μB on Ni), at +65 on the list's scale. The list leaves out further states, from +15.8 up.", "It isn't a half-metal: the minority spin has a gap of 1.07 eV, but the Fermi level lies 0.29 eV below it."]}}